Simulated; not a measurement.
{"title": "Dissociative adsorption, on bare Ag(111): SiH₂Cl₂ dissociates at its bond to Cl", "sort": "dissociative adsorption", "process": "Steps of this sort occur in chemical vapour and atomic layer deposition. These molecules and this surface are one of many combinations that were calculated for comparison, and need not be a working process.", "equation": "SiH₂Cl₂ → SiH₂Cl* + Cl*", "notation": "A star marks what is bound to the surface.", "surface": "bare Ag(111)", "molecules": ["SiH₂Cl₂, dichlorosilane (DCS)"], "series": [{"series": "on several surfaces: SiH₂Cl₂ dissociates at its bond to Cl", "what_changes": "the surface", "here": "bare Ag(111)"}], "method": {"slab": "The slab was cut from the bulk crystal, with 4 atomic layers. The lowest 2 are held at the bulk's places. The cell has r²SCAN+rVV10's own lattice constants. For this record DFT relaxed all but the 32 held atoms of the slab's 64 (Ag₆₄), in a periodic cell of 11.53 by 11.53 Å at 120° (1.15 nm²) that is 25 Å high.", "dft": "Plane-wave PAW DFT in our DFT code, with a cutoff of 510 eV (around which the plane waves fade out), a 4×4 mesh of k-points shifted from Γ by 0.5 and 0.5 of a step, Gaussian smearing of 0.2 eV and a dipole correction. Each gas is one molecule in a box, at the same cutoff. Structures were converged on r²SCAN+rVV10's own forces, to 0.03 eV/Å unless a doubt says otherwise, by our optimiser, in which a learned potential only chooses the next point. Each energy is then a single point with a search for lower electronic states, magnetic ones included. The values in rev-vdW-DF2 and RPBE are such single points on r²SCAN+rVV10's structures, and not those methods' own minima or saddles. RPBE has no dispersion term, so can put a state that dispersion binds, as it does a large adsorbed molecule, far too high.", "search": "Paths were searched with the potential PET-MAD (PET-MAD-S 1.6, learned from r²SCAN without spin), with D3(BJ) added. From 6 choices of reacting atoms it relaxed 336 poses with the bonds half made, tried to climb from 58 of them to saddles, and drove the bonds from 30 other starts, and found 60 paths, repeats included. The choices were of these sorts: over one Ag atom; with the molecule's Si brought to an Ag atom bonded to nine Ag, and its Cl to an Ag atom bonded to nine Ag; with only the ligand brought to an Ag atom bonded to nine Ag. A second learned potential made 185 further searches for saddles and relaxed 200 poses of the adsorbed gas. 11 of the lowest paths were then tried in DFT. A path, or another reaction altogether, may exist.", "zero_point_terms": "They are harmonic, from the vibrations of 7 atoms at and around the reacting bonds, with all the others held. Each is for r²SCAN+rVV10's own states, and needn't suit a method whose value is between others.", "warnings": "The optimiser's points go through the program's interface for dynamics, which can warn of a trajectory's energy whenever the search jumps to an unrelated structure. A real change of electronic state at a given structure shows against its single point, and is then listed as a doubt."}, "known_errors": ["This sort of step missed our check against measurements. Against 10 barriers from the gas to the dissociation of H₂, CH₄ and NH₃ on elemental metals, derived from experiments, r²SCAN+rVV10 was off by 0.34 eV on average (55% of their mean size), and too low in 9. Of 24 differences over 0.3 eV between those cases, r²SCAN+rVV10 had the right sign in 24, and was off by 0.26 eV (35%) on average. Most of the references are for a rigid face, where ours relaxes. That of H₂ on Ru is on the way in from the gas, where ours is a later saddle. No precursor was checked.", "In 97 random steps of this kind, searched with one potential, a second search with twice the tries found a path more than 0.1 eV lower, or one with no barrier, in 16, where barriers averaged 0.9 eV. Three slower ones hadn't ended, and neither search can find a mechanism that wasn't among its routes.", "On our structures, mostly of non-metals, VASP's single points repeated 133 of r²SCAN+rVV10's barriers to 0.008 eV on average (1% of their mean size), and 159 reaction energies to 0.012 eV (1%). A finer k-mesh moved such values by under 0.01 eV on average (under 1%), and by 0.17 eV at most.", "Energies are electronic ones, extrapolated to no smearing, with no zero-point, thermal or entropy terms and no spin–orbit coupling. They hold for this slab and coverage, and the slab's size wasn't varied for this case."], "reacting_bonds": {"where_the_product's_search_began": "with the molecule's Si brought to an Ag atom bonded to nine Ag, and its Cl to an Ag atom bonded to nine Ag", "bonds_to_break": ["Si65–Cl68"], "pairs_that_the_search_drew_together": ["Si65–Ag53", "Cl68–Ag52"]}, "outcome": "No path for this step was found, so the barrier is unknown. One search ended thus: “The search hadn't ended after 310 DFT calculations.” The product is the lowest that a separate search with the potential found, relaxed by DFT.", "values": [{"quantity": "barrier", "definition": "No path was found.", "eV": null}, {"quantity": "adsorption energy", "definition": "The energy of the adsorbed complex less that of the reactants apart. It's negative where the gas binds, before it reacts. Only places near the reacting sites were searched.", "eV": {"r²SCAN+rVV10": -0.48, "rev-vdW-DF2": -0.34, "RPBE": 0.35}, "agreement": "The slab's 2 methods with dispersion agree on the sign, and span 0.14 eV, or 29% of r²SCAN+rVV10's value. RPBE, without dispersion, has the opposite sign to r²SCAN+rVV10.", "zero_point_term_to_add_eV": {"r²SCAN+rVV10": 0.0}}, {"quantity": "reaction energy", "definition": "The energy of the surface after the step less that of the reactants apart. It's negative where the step releases energy.", "eV": {"r²SCAN+rVV10": -0.56, "rev-vdW-DF2": -0.19, "RPBE": 0.83}, "agreement": "The slab's 2 methods with dispersion agree on the sign, and span 0.37 eV, or 66% of r²SCAN+rVV10's value. RPBE, without dispersion, has the opposite sign to r²SCAN+rVV10.", "zero_point_term_to_add_eV": {"r²SCAN+rVV10": -0.05}}], "states": {"about": "All of these are r²SCAN+rVV10's, unless a key names another method. An atom's number is its place in the cell, and a bonded neighbour is any atom within about 1.3 times the sum of the covalent radii, which at a saddle can be a mere contact. Energies count from the surface before the step, with any arriving gas far away. Stiff vibrations are the harmonic ones above 1300 cm⁻¹, of the atoms around the reacting bonds alone. Where a molecule has no bound empty level, its LUMO is a state of its box. A d band's centre is taken from 10 eV below the Fermi level to 5 eV above. The dipole is the whole cell's, and is positive where its positive end is on top.", "in_order": [{"state": "the surface before the step", "is": "a minimum", "bonded_neighbours_Å": {"Ag52": "9 Ag at 2.87 to 2.88", "Ag53": "9 Ag at 2.87 to 2.88"}, "bader_charges_e": {"Ag52": -0.02, "Ag53": -0.02}, "work_function_eV": 4.51, "d_band_centres_from_the_fermi_level_eV": {"Ag52": -4.42, "Ag53": -4.42}, "dipole_e_Å": 0.0}, {"state": "the arriving gas", "is": "a molecule of SiH₂Cl₂", "lengths_Å": {"Si65–Cl68": 2.04}, "stiff_vibrations_per_cm": [2266, 2280], "bonded_neighbours_Å": {"Si65": "H67 1.47, H66 1.47, Cl68 2.04, Cl69 2.04", "Cl68": "Si65 2.04"}, "bader_charges_e": {"Si65": 2.91, "Cl68": -0.78}, "homo_lumo_gap_eV": {"r²SCAN+rVV10": 7.38}}, {"state": "the adsorbed complex", "is": "a minimum off the path, the lowest that was found with the gas whole, which may lie at another site", "energy_eV": -0.48, "lengths_Å": {"Si65–Cl68": 2.05, "H67–Ag58": 2.52, "Cl68–Ag57": 3.21}, "stiff_vibrations_per_cm": [2170, 2273], "bonded_neighbours_Å": {"Ag57": "9 Ag at 2.87 to 2.90", "Ag58": "9 Ag at 2.87 to 2.90", "Si65": "H66 1.47, H67 1.48, Cl68 2.05, Cl69 2.05", "H67": "Si65 1.48", "Cl68": "Si65 2.05"}, "bader_charges_e": {"Ag57": 0.01, "Ag58": -0.01, "Si65": 2.88, "H67": -0.68, "Cl68": -0.78, "sum over the atoms from the gas": -0.03}, "work_function_eV": 4.09, "dipole_e_Å": 0.27}, {"state": "the surface after the step", "is": "a minimum", "energy_eV": -0.56, "lengths_Å": {"Si65–Cl68": 3.83, "Si65–Ag53": 2.49, "Cl68–Ag52": 2.63}, "stiff_vibrations_per_cm": [2033, 2195], "bonded_neighbours_Å": {"Ag52": "Cl68 2.63, 9 Ag at 2.84 to 3.01", "Ag53": "Si65 2.49, 9 Ag at 2.84 to 2.94", "Si65": "H66 1.48, H67 1.51, Cl69 2.12, Ag53 2.49, Ag56 2.76", "Cl68": "Ag52 2.63, Ag51 2.64, Ag63 2.66"}, "bader_charges_e": {"Ag52": 0.13, "Ag53": -0.12, "Si65": 2.01, "Cl68": -0.56, "sum over the atoms from the gas": -0.63}, "work_function_eV": 4.93, "dipole_e_Å": -0.25, "other_bonds_since_the_reactants": "Ag51–Cl68, Ag56–Si65 and Ag63–Cl68 formed"}]}, "structures": {"about": "Positions in Å of the reacting groups and the atoms that hold them, with the vacuum along +z. The slab is periodic in its plane, so two bonded atoms may be printed a cell apart. The minima and saddles are r²SCAN+rVV10's.", "the surface before the step": "Ag51 2.87 1.67 13.04; Ag52 1.43 4.17 13.04; Ag53 2.87 6.66 13.04; Ag56 4.31 4.17 13.04; Ag63 -0.01 1.67 13.04", "the surface after the step": "Ag51 2.92 1.63 13.07; Ag52 1.40 4.22 13.06; Ag53 2.86 6.66 13.08; Ag56 4.34 4.16 13.06; Ag63 -0.06 1.64 13.08; Si65 3.62 5.68 15.24; H66 2.59 5.80 16.30; H67 4.16 4.28 15.40; Cl68 1.46 2.52 15.07; Cl69 5.25 6.85 15.94"}, "run_times": ["search for the step's paths with the learned potential PET-MAD and D3(BJ), 2 runs (69 atoms): 2,883 to 3,043 s each on 16 vCPUs (AMD EPYC).", "first guesses at the step's saddles with the learned potential PET-MAD and D3(BJ), 2 runs (69 atoms): 224 to 232 s each on 16 vCPUs (AMD EPYC).", "searches for saddles and their ends with a learned potential, and not DFT, 6 runs (69 atoms): 28 to 159 s each on one shared H100.", "turning groups about their bonds, with no energies, 2 runs: 2 s each on 4 vCPUs (Intel Xeon).", "relaxations with a learned potential, and not DFT, 3 runs (69 atoms): 10 to 17 s each on one shared H100.", "checks of the proposed structures with the learned potential PET-MAD and D3(BJ), 3 runs (69 atoms): 22 to 143 s each on 8 vCPUs (Intel Xeon).", "r²SCAN+rVV10 relaxation in our DFT code, with the learned potential PET-MAD choosing the steps, 10 runs (64 to 69 atoms): 138 to 3,391 s each on 16 vCPUs (AMD EPYC, Intel Xeon).", "r²SCAN+rVV10 single point in our DFT code, with a search for lower electronic states, 10 runs (64 to 69 atoms): 577 to 1,884 s each on 16 vCPUs (AMD EPYC, Intel Xeon, Intel Xeon 6975P-C, Intel Xeon Platinum 8488C).", "r²SCAN+rVV10 relaxation of a molecule in our DFT code, with the learned potential PET-MAD choosing the steps (5 atoms): 16 s on 8 vCPUs (AMD EPYC).", "r²SCAN+rVV10 single point of a molecule in our DFT code, with a search for lower electronic states (5 atoms): 19 s on 8 vCPUs (AMD EPYC).", "r²SCAN+rVV10 search for saddles and their ends in our DFT code, with the learned potential PET-MAD choosing the steps, 2 runs (69 atoms): 54,133 to 54,160 s each on 16 vCPUs (Intel Xeon).", "search for the lowest product with the learned potential PET-MAD and D3(BJ) (69 atoms): 293 s on 16 vCPUs (AMD EPYC).", "rev-vdW-DF2 single point of a molecule in our DFT code, with a search for lower electronic states (5 atoms): 14 s on 8 vCPUs (AMD EPYC).", "RPBE single point of a molecule in our DFT code, with a search for lower electronic states (5 atoms): 9 s on 8 vCPUs (AMD EPYC).", "rev-vdW-DF2 single point in our DFT code, with a search for lower electronic states, 4 runs (64 to 69 atoms): 540 to 1,574 s each on 16 vCPUs (AMD EPYC 9755, Intel Xeon).", "RPBE single point in our DFT code, with a search for lower electronic states, 4 runs (64 to 69 atoms): 265 to 795 s each on 16 vCPUs (AMD EPYC, AMD EPYC 9755, Intel Xeon).", "r²SCAN+rVV10 force constants by finite differences in our DFT code, 4 runs (64 to 69 atoms): 1,313 to 3,288 s each on 16 vCPUs (AMD EPYC, AMD EPYC 9755, Intel Xeon).", "r²SCAN+rVV10 force constants by finite differences in our DFT code (5 atoms): 112 s on 8 vCPUs (AMD EPYC)."]}